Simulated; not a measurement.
{"formula": "La5AgS8", "space_group": "I-4", "property": "band gap", "method": {"name": "HSE06, without phonons or spin–orbit coupling, but for the values that name the coupling", "program": "dft", "known_error": "In our tests on 80 compounds of Cu or Ag, HSE06 missed the measured gap by 0.35 eV on average, and was usually too narrow."}, "notes": ["Coordinates of k are in the reciprocal axes of the conventional cell."], "structure": {"cell": {"a": 8.705, "c": 8.793}, "sites": [["Ag", "2a", 0, 0, 0], ["La", "2c", 0, 0.5, 0.25], ["La", "8g", 0.1331, 0.2508, 0.6322], ["S", "8g", 0.0677, 0.319, 0.9534], ["S", "8g", 0.0773, 0.1829, 0.3165]], "relaxed_in": "r²SCAN", "starting_structure": "a calculated one from the Materials Project"}, "values": {"band_gap_eV": 2.44, "gap_type": "indirect", "valence_top_at": "zone-boundary point k = (0.5, 0.5, 0)", "conduction_bottom_at": "Γ", "least_direct_gap_eV": 2.81, "least_direct_gap_at": "Γ", "band_gap_with_spin_orbit_eV": 2.44}, "ground_state": {"method": "r²SCAN", "program": "dft", "energy_above_hull_meV_per_atom": 28, "band_gap_eV": 1.86, "magnetic_order": "none"}, "notes_on_the_results": {"notes": ["Spin–orbit coupling doesn't change the gap in r²SCAN on this structure, and so is taken not to change HSE06's."]}, "run_times": {"this_property": ["HSE06 single point with band energies (14 atoms, 3×3×3 k-mesh, bands at 5 k-points): 28 s on 16 vCPUs (AMD EPYC).", "r²SCAN+SOC single point with band energies (14 atoms, 3×3×3 k-mesh, with a search for the band edges over many further k-points): 46 s on 16 vCPUs (AMD EPYC).", "Together these used 20 vCPU-minutes.", "Of these, the runs added for a study of the band edges with spin–orbit coupling (methods run: r²SCAN+SOC) used 12 vCPU-minutes.", "A calculation may also rest on runs that weren't added for it."]}}